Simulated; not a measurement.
{"subject": "2H-WS₂ with Te on 6.25% of the S sites (2.3×10²¹ cm⁻³)", "series": ["Dopants on 6.25% of the S sites of 2H-WS₂ (2.3×10²¹ cm⁻³)", "Te on S in 2H-WS₂"], "host": {"name": "2H-WS₂", "space_group": "P6_3/mmc", "conventional_vectors_ang": {"a": [3.17, 0.0, 0.0], "b": [-1.585, 2.746, 0.0], "c": [0.0, 0.0, 12.494]}, "about": "Its lattice was relaxed beforehand in our DFT code, with r²SCAN+rVV10. It's the bulk layered crystal, and not a monolayer. Where the cell has several layers, only one holds a dopant.", "conduction_edge_at": "0.53 of the way from Γ to K", "valence_edge_at": "Γ"}, "cell": {"about": "One neutral dopant in a periodic cell with the undoped lattice, so the dopants form an ordered array, all of them substitutional, with no pairs, clusters or compensating defects. It doesn't show whether so much can be dissolved, or how much of it would be active in a real sample. In particular, one neutral dopant can't form a negative DX centre by taking another's electron.", "formula": "W8S15Te", "nearest_dopants_apart_ang": 6.3, "vectors_ang": [[3.17, 5.491, 0.0], [-3.17, 5.491, 0.0], [0.0, 0.0, 12.494]]}, "structure": {"method": "r²SCAN+rVV10 in VASP 6.6.1 (our patched build), on a k-mesh of 4×4×4, shifted off Γ, with our own optimiser. PBEsol first relaxed 6 starts with no symmetry in a cell of 72 atoms: the dopant on its site, with its neighbours moved out or in, with a bond broken in either of two ways, and shaken. r²SCAN+rVV10 then relaxed the lowest few there, each with the symmetry that it nearly had, and the best once more with no symmetry and a bond stretched. The lowest, and up to three others that might be lower at this concentration, were then relaxed in this cell. A form with less symmetry is taken only if it's lower by about 0.03 eV. In r²SCAN+rVV10, a dopant whose valence differs from the replaced atom's began with a moment, and unless one is given lost it, or was lower without it. A hybrid's own relaxation, which wasn't run, might trap a carrier that this leaves free.", "site": "S site, beside 3 W", "point_group": "3m", "keeps_the_site's_symmetry": true, "dopant's_move_ang": 0.3, "bonds_ang": ["W 2.693", "W 2.693", "W 2.693"], "the_replaced_atom's_bonds_ang": ["W 2.409", "W 2.409", "W 2.409"], "atoms_near_the_dopant_ang": ["Te 0.000 0.000 0.000", "W 0.000 1.855 1.953", "W 1.606 -0.927 1.953", "W -1.606 -0.927 1.953"]}, "lattice_strain": {"method": "r²SCAN+rVV10 in VASP 6.6.1 (our patched build): the doped cell's stress, less the undoped cell's and corrected for the plane waves' cutoff and the forces left on its atoms, over the host's stiffness. This is the strain that would free the cell, to first order, averaged over the dopant's orientations. It includes the free carriers' own effect. The bands below are at the undoped lattice, and the gap's further change is the undoped host's under this strain, in r²SCAN+rVV10.", "known_error": "Against measured lattices, for 17 dopants in Si, Ge, diamond, GaAs, GaSb and two oxides, the median error in the strain over the dopants' density was 0.25 Å³, or 9%, with every sign right, which passed our check. In those oxides, Nb's in SrTiO₃ was 1% too large, and Sn's in In₂O₃ 37% too small. It has no layered host.", "mean_linear_strain_percent": 1.151, "by_axis_percent": {"across c": 0.549, "along c": 2.355}, "linear_strain_over_the_dopants'_density_ang3": 5.01, "gap's_further_change_eV": 0.116}, "bands": {"method": "Each method is a self-consistent run in VASP 6.6.1 (our patched build) on the structure above, with a Gaussian smearing of 0.08 eV and no spin–orbit coupling. Our own script unfolds its orbitals by projecting them on the host's Bloch states. A doped cell's band edge is where most of the weight of the host's edge state has gone, so the dopant's own states may lie in the gap beyond it. Where the dopant splits degenerate states, an edge or valley is the mean of those that fold onto one k-point of the cell. Changes are from the same cell with no dopant, and an edge's own shift is against the mean potential at the cores of the host's atoms beyond the dopant's neighbours. A share on an atom is that of the weight within all the atoms' spheres. Carriers count as free where over half of their orbital (or 35%, if that gives a whole number of them) lies on the host's few states nearest the edge, or nearly all on its nearest dozen, and the edge itself holds some. Two filled orbitals that share one such state evenly count as one. The plane waves reach 330 eV, with the PAW files S_GW, Te_GW and W_sv. The array folds host states near the conduction edge onto each other, and the dopant's self-consistent potential mixes them. The scattering potential is the root-mean-square matrix element between those that first become nearly level, about 0.01 eV from the edge and 1.14 Å⁻¹ apart, times the cell's volume. Where a second band is nearly level at the same wavevector, the mean includes the element with it too, which may be zero by symmetry. In the Born approximation the rate of scattering between them goes as its square. It isn't a mobility, and says nothing of scattering between other states. It's left out where the dopant mixes them strongly with further levels.", "known_error": "For 11 isovalent dopants in tetrahedral hosts and In₂O₃, HSE06's change of gap, with the lattice free, always had the measured sign, and a median error of 0.02 eV, or 18% (15 to 34% in the meta-GGAs). It missed our check on the differences between one host's dopants. In our tests on F in ZnO and Al in Si, a cutoff of 620 eV with finer grids moved the meta-GGAs' change of gap, Fermi level and mass by at most 1%. For Al in 54 atoms of Si, a finer k-mesh moved HSE06's by 3%, 1% and under 1%. The array's shape matters. For 147 dopants in two shapes of cell, scaled to one concentration, r²SCAN's change of gap differed by a median of 0.012 eV (28% of it), and for one in ten by over 0.04 eV, or more than its own size.", "HSE06, a screened hybrid": {"k_mesh": "3×3×3, through Γ", "spin": "It was run without spin.", "outcome": "It gives no free carriers.", "undoped_gap_eV": 1.576, "gap_change_eV": -0.132, "conduction_edge": {"shift_eV": -0.078, "weight_kept_percent": 94, "on_the_dopant_percent": 4.9, "split_between": [{"shift_eV": -0.136, "weight_percent": 48}, {"shift_eV": -0.033, "weight_percent": 32}, {"shift_eV": 0.021, "weight_percent": 16}]}, "valence_edge": {"shift_eV": 0.054, "weight_kept_percent": 96, "on_the_dopant_percent": 1.5}, "gap_between_the_cell's_filled_and_empty_bands_at_the_k_points_run_eV": 1.378, "next_valleys": [{"band": "conduction", "at": "0.25 of the way from K to H", "from_the_edge_when_undoped_eV": 0.125, "change_eV": 0.179}], "conduction_band_at_the_level_that_one_electron_for_each_dopant_would_reach": {"slope_over_the_undoped_band's": 1.12, "with_only_the_seven_nearest_put_down_to_the_array": 1.11, "with_the_array's_own_slowing": 1.1, "weight_kept_percent": 90, "on_the_dopant_percent": 3.5, "mostly_in_its_shell": "p", "on_the_replaced_atom_when_undoped_percent": 2.6}, "scattering_potential_for_electrons_eV_ang3": 19.0, "notes": ["The cell's own gap is narrower than that between these edges, since other states lie between them."]}, "r²SCAN, a meta-GGA": {"k_mesh": "6×6×6, shifted off Γ", "spin": "It was run without spin.", "outcome": "It gives no free carriers.", "undoped_gap_eV": 1.149, "gap_change_eV": -0.11, "conduction_edge": {"shift_eV": -0.063, "weight_kept_percent": 95, "on_the_dopant_percent": 4.6, "split_between": [{"shift_eV": -0.117, "weight_percent": 48}, {"shift_eV": -0.027, "weight_percent": 31}, {"shift_eV": 0.026, "weight_percent": 17}]}, "valence_edge": {"shift_eV": 0.047, "weight_kept_percent": 96, "on_the_dopant_percent": 1.3}, "gap_between_the_cell's_filled_and_empty_bands_at_the_k_points_run_eV": 0.977, "next_valleys": [{"band": "conduction", "at": "0.25 of the way from K to H", "from_the_edge_when_undoped_eV": 0.168, "change_eV": 0.157}], "conduction_band_at_the_level_that_one_electron_for_each_dopant_would_reach": {"slope_over_the_undoped_band's": 1.12, "with_only_the_seven_nearest_put_down_to_the_array": 1.11, "with_the_array's_own_slowing": 1.09, "weight_kept_percent": 93, "on_the_dopant_percent": 3.3, "mostly_in_its_shell": "p", "on_the_replaced_atom_when_undoped_percent": 2.6}, "scattering_potential_for_electrons_eV_ang3": 17.0, "notes": ["The cell's own gap is narrower than that between these edges, since other states lie between them."]}, "TASK, a meta-GGA made for band gaps": {"k_mesh": "6×6×6, shifted off Γ", "spin": "It was run without spin.", "outcome": "It gives no free carriers.", "undoped_gap_eV": 1.374, "gap_change_eV": -0.129, "conduction_edge": {"shift_eV": -0.067, "weight_kept_percent": 94, "on_the_dopant_percent": 4.2, "split_between": [{"shift_eV": -0.114, "weight_percent": 47}, {"shift_eV": -0.019, "weight_percent": 47}]}, "valence_edge": {"shift_eV": 0.062, "weight_kept_percent": 95, "on_the_dopant_percent": 1.3}, "gap_between_the_cell's_filled_and_empty_bands_at_the_k_points_run_eV": 1.188, "next_valleys": [{"band": "conduction", "at": "0.25 of the way from K to H", "from_the_edge_when_undoped_eV": 0.022, "change_eV": 0.175}], "conduction_band_at_the_level_that_one_electron_for_each_dopant_would_reach": {"slope_over_the_undoped_band's": 1.13, "with_only_the_seven_nearest_put_down_to_the_array": 1.12, "with_the_array's_own_slowing": 1.1, "weight_kept_percent": 81, "on_the_dopant_percent": 2.4, "mostly_in_its_shell": "p", "on_the_replaced_atom_when_undoped_percent": 2.6}, "scattering_potential_for_electrons_eV_ang3": 14.0, "notes": ["The cell's own gap is narrower than that between these edges, since other states lie between them."]}, "LAK, a meta-GGA made for gaps and bonding": {"k_mesh": "6×6×6, shifted off Γ", "spin": "It was run without spin.", "outcome": "It gives no free carriers.", "undoped_gap_eV": 1.193, "gap_change_eV": -0.106, "conduction_edge": {"shift_eV": -0.053, "weight_kept_percent": 94, "on_the_dopant_percent": 4.2, "split_between": [{"shift_eV": -0.1, "weight_percent": 48}, {"shift_eV": -0.027, "weight_percent": 29}, {"shift_eV": 0.028, "weight_percent": 18}]}, "valence_edge": {"shift_eV": 0.053, "weight_kept_percent": 96, "on_the_dopant_percent": 1.4}, "gap_between_the_cell's_filled_and_empty_bands_at_the_k_points_run_eV": 1.031, "next_valleys": [{"band": "conduction", "at": "0.25 of the way from K to H", "from_the_edge_when_undoped_eV": 0.162, "change_eV": 0.161}], "conduction_band_at_the_level_that_one_electron_for_each_dopant_would_reach": {"slope_over_the_undoped_band's": 1.12, "with_only_the_seven_nearest_put_down_to_the_array": 1.12, "with_the_array's_own_slowing": 1.08, "weight_kept_percent": 92, "on_the_dopant_percent": 2.8, "mostly_in_its_shell": "p", "on_the_replaced_atom_when_undoped_percent": 2.6}, "scattering_potential_for_electrons_eV_ang3": 15.0, "notes": ["The cell's own gap is narrower than that between these edges, since other states lie between them."]}, "agreement": "The methods agree on the number of free carriers. At the undoped lattice the gap narrows in HSE06, r²SCAN, TASK and LAK."}, "run_times": ["PBEsol relaxation of a doped cell in VASP, 6 runs (72 atoms): 428 to 863 s each on 8 vCPUs (AMD EPYC, Intel Xeon).", "r²SCAN+rVV10 relaxation of a doped cell in VASP, 2 runs (72 atoms): 1,066 to 1,912 s each on 32 vCPUs (AMD EPYC).", "r²SCAN+rVV10 relaxation of a doped cell in VASP (24 atoms): 547 s on 8 vCPUs (AMD EPYC).", "r²SCAN+rVV10 stress of the doped cell in VASP (24 atoms): 1,149 s on 8 vCPUs (AMD EPYC).", "r²SCAN+rVV10 stress of the undoped cell in VASP (24 atoms): 889 s on 8 vCPUs (AMD EPYC).", "r²SCAN bands of the doped cell in VASP (24 atoms): 307 s on 16 vCPUs (Intel Xeon).", "r²SCAN bands of the undoped cell in VASP (24 atoms): 214 s on 16 vCPUs (Intel Xeon).", "TASK bands of the doped cell in VASP (24 atoms): 281 s on 16 vCPUs (AMD EPYC).", "TASK bands of the undoped cell in VASP (24 atoms): 199 s on 16 vCPUs (AMD EPYC).", "LAK bands of the doped cell in VASP (24 atoms): 282 s on 16 vCPUs (AMD EPYC).", "LAK bands of the undoped cell in VASP (24 atoms): 329 s on 16 vCPUs (AMD EPYC).", "HSE06 bands of the doped cell in VASP (24 atoms): 3,251 s on 32 vCPUs (AMD EPYC).", "HSE06 bands of the undoped cell in VASP (24 atoms): 2,078 s on 32 vCPUs (AMD EPYC)."]}